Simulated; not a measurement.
{"formula": "Lu3Ge4", "space_group": "Cmcm", "property": "electric field gradients and quadrupole couplings", "method": {"name": "r²SCAN", "program": "dft", "known_error": "In our tests on 74 crystals, 83 quadrupole couplings of various elements lay typically 10% from the measured ones, and within 25% four times in five, though small ones can be far off."}, "notes": ["The gradients are for atoms at rest. Vzz is the tensor's principal value of largest size. A coupling is the size of eQVzz/h, for the isotope's tabulated quadrupole moment Q (Stone, IAEA, INDC(NDS)-0833, 2021). A site's number counts its element's sites in the structure's order.", "Spin–orbit coupling is left out, which can move the gradients at and beside Lu. In our tests it moved some heavy elements' by next to nothing, and Bi's in Bi₂Se₃ by over half."], "caution": "Some of these results are doubtful; see the notes after them.", "values": {"sites": {"Lu1": {"Vzz_1e21_V_per_m2": -1.91, "asymmetry": 1.0, "isotope": "175Lu", "quadrupole_coupling_size_MHz": 161, "highest_NQR_line_MHz": 30.8}, "Lu2": {"Vzz_1e21_V_per_m2": 4.92, "asymmetry": 0.24, "isotope": "175Lu", "quadrupole_coupling_size_MHz": 415, "highest_NQR_line_MHz": 88.4}, "Ge1": {"Vzz_1e21_V_per_m2": 19.9, "asymmetry": 0.97, "isotope": "73Ge", "quadrupole_coupling_size_MHz": 94.2, "highest_NQR_line_MHz": 14.4}, "Ge2": {"Vzz_1e21_V_per_m2": -4.93, "asymmetry": 0.76, "Vzz_axis": "along a", "isotope": "73Ge", "quadrupole_coupling_size_MHz": 23.4, "highest_NQR_line_MHz": 3.71}, "Ge3": {"Vzz_1e21_V_per_m2": 14.2, "asymmetry": 0.79, "Vzz_axis": "towards a neighbouring Ge", "isotope": "73Ge", "quadrupole_coupling_size_MHz": 67.4, "highest_NQR_line_MHz": 10.7}}}, "structure": {"cell": {"a": 3.96, "b": 10.421, "c": 14.007}, "sites": [["Lu", "4c", 0, 0.0521, 0.25], ["Lu", "8f", 0, 0.3337, 0.0969], ["Ge", "4a", 0, 0, 0], ["Ge", "4c", 0, 0.7822, 0.25], ["Ge", "8f", 0, 0.3764, 0.6087]], "relaxed_in": "r²SCAN", "starting_structure": "a calculated one from the Materials Project"}, "ground_state": {"method": "r²SCAN", "program": "dft", "energy_above_hull_meV_per_atom": 0, "magnetic_order": "none"}, "notes_on_the_results": {"notes": ["By Löwdin's projections, Ge1's p orbital along the axis of Vzz holds 0.66 electrons, and the two across it 1.00 each on average; Ge2's p orbital along the axis of Vzz holds 1.10 electrons, and the two across it 0.95 each on average; Ge3's p orbital along the axis of Vzz holds 0.80 electrons, and the two across it 1.10 each on average. These counts move charge from anions to cations, so they compare only between sites with like neighbours, and to about 0.03 electron. In our tests such counts followed large changes of a gradient, but not always those of about 10%.", "At Lu1 and Lu2, a coarser mesh of k-points may change the gradient by up to a quarter, or by 0.04 × 10²¹ V/m² where it is small.", "Where the asymmetry is near 1, Vzz's sign and axis say little."]}, "run_times": {"this_property": ["r²SCAN single point with electric field gradients, 2 runs (14 atoms): 24 s (300 k-points) and 38 s (648 k-points) on 16 vCPUs (AMD EPYC).", "r²SCAN single point (14 atoms, 300 k-points): 37 s on 16 vCPUs (AMD EPYC).", "Together these used 26 vCPU-minutes."]}}